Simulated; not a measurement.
{"formula": "MgTi2O5", "space_group": "Cmcm", "property": "core-level binding energy in X-ray photoemission", "of": {"line": "Mg 2p3/2"}, "method": {"name": "HSE06 without the valence electrons' spin–orbit coupling, with a core electron taken out of one atom in a supercell of 80 atoms, and the valence electrons relaxed (ΔSCF)", "program": "dft", "known_error": "In our tests without moments, this calculation in HSE06 missed 25 measured lines of B to Ti by 0.45 eV on average, mostly on the low side."}, "notes": ["The hole leaves the supercell charged. The DFT code adds 0.45 eV for its periodic images, with the electrons' permittivity of 4.4 to 5.0 that it gives in r²SCAN.", "Counted from the valence band's top, an energy tells as much of that top as of the atom's charge, and a spectrum that is counted from the Fermi level would lie higher.", "The energies are the calculation's own, with no measured line to set their scale. In the supercell, the DFT code's search for a lower state of the electrons was off. Satellites, vibrations and surfaces are left out.", "The remaining notes are on the crystal's structure and ground state.", "In a wide-gap oxide of Ti, V, Nb, Ta, Mo or W, the gap in r²SCAN is typically 0 to 15% below the measured edge of absorption, by our tests."], "values": {"binding_energy_from_the_valence_band_top_eV": 46.41, "counted_from": "the valence band's top"}, "structure": {"cell": {"a": 3.728, "b": 9.724, "c": 10.015}, "sites": [["Mg", "4c", 0, 0.196, 0.25], ["Ti", "8f", 0, 0.1328, 0.5672], ["O", "4c", 0, 0.7833, 0.25], ["O", "8f", 0, 0.0465, 0.113], ["O", "8f", 0, 0.3137, 0.0623]], "relaxed_in": "r²SCAN", "starting_structure": "a calculated one from the Materials Project"}, "ground_state": {"method": "r²SCAN", "program": "dft", "energy_above_hull_meV_per_atom": 0, "magnetic_order": "none"}, "notes_on_the_results": {"notes": ["The same calculation in plain r²SCAN gives 48.45 eV. Part of that difference is the core's own, and alike in all of the element's crystals."]}, "run_times": {"this_property": ["HSE06 single point (16 atoms, 30 k-points): 35 s on 16 vCPUs (Intel Xeon).", "r²SCAN DFPT permittivity and Born charges with their ground state (16 atoms, 48 k-points, 256-point k-mesh for the field's response in a reduced basis): 2.3 min on 16 vCPUs (AMD EPYC).", "pydefect, image-charge correction: 2 s on 4 vCPUs (AMD EPYC).", "HSE06 ΔSCF core-level binding energy from a ground state and a spin-polarised core-hole run (80 atoms, 6 k-points): 9.3 min on 32 vCPUs (AMD EPYC).", "r²SCAN single point (16 atoms, 30 k-points): 3 s on 4 vCPUs (AMD EPYC).", "r²SCAN ΔSCF core-level binding energy from a ground state and a spin-polarised core-hole run (80 atoms, 6 k-points): 3.1 min on 16 vCPUs (Intel Xeon).", "Together these used 6.5 vCPU-hours."]}}